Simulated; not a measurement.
{"formula": "ThZrGe2O8", "space_group": "I-4m2", "property": "band gap", "method": {"name": "HSE06, without phonons or spin–orbit coupling, but for the values that name the coupling", "program": "dft", "known_error": "In our tests on crystals other than halides to which it gave 4 to 6 eV, HSE06 missed 14 measured band gaps by 0.4 eV on average, nearly always too narrow, and 28 edges of absorption by as much, either way."}, "notes": ["The change that spin–orbit coupling makes to the gap is from HSE06 made self-consistent with it.", "Coordinates of k are in the reciprocal axes of the conventional cell."], "values": {"band_gap_eV": 5.63, "gap_type": "indirect", "valence_top_at": "zone-boundary point k = (1, 0, 0)", "conduction_bottom_at": "Γ", "least_direct_gap_eV": 5.82, "least_direct_gap_at": "Γ", "band_gap_with_spin_orbit_eV": 5.34, "least_direct_gap_with_spin_orbit_eV": 5.57}, "structure": {"cell": {"a": 7.009, "c": 6.386}, "sites": [["Th", "2a", 0, 0, 0], ["Zr", "2c", 0, 0.5, 0.25], ["Ge", "2b", 0, 0, 0.5], ["Ge", "2d", 0, 0.5, 0.75], ["O", "8i", 0.1937, 0, 0.6759], ["O", "8i", 0.3246, 0, 0.0561]], "relaxed_in": "r²SCAN", "starting_structure": "a calculated one from the Alexandria database"}, "ground_state": {"method": "r²SCAN", "program": "dft", "energy_above_hull_meV_per_atom": 58, "band_gap_eV": 4.49, "band_gap_with_spin_orbit_eV": 4.23, "magnetic_order": "none"}, "run_times": {"this_property": ["HSE06 single point with band energies, 2 runs (12 atoms): 10 s (3×3×3 k-mesh, bands at 1 k-point) and 28 s (32 k-points, bands at 2 k-points) on 16 vCPUs (Intel Xeon).", "HSE06+SOC single point with band energies (12 atoms, 3×3×3 k-mesh, bands at 1 k-point): 1.9 min on 16 vCPUs (Intel Xeon).", "Together these used 41 vCPU-minutes."]}}